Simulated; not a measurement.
{"film": "amorphous In–Ga–Zn oxide (In:Ga:Zn = 5:1:3)", "defect": "an oxygen vacancy", "series": "Oxygen vacancies in amorphous In–Ga–Zn oxide (In:Ga:Zn = 5:1:3), from site to site", "method": "Plane-wave PAW DFT in our DFT code, at the one k-point (¼, ¼, ¼) and at the film's own fixed lattice. r²SCAN found the structures, with the middle of a smooth cutoff at 330 eV in the searches and then at 540 eV. HSE06, DD-PBE0 and HISS are single points at those structures, at 510 eV. DD-PBE0 has 1/ε∞ = 0.255 of exact exchange, by the film's calculated ε∞, and HISS is a double range-separated hybrid. An even number of electrons was relaxed without spin, and then tested for a lower magnetic state in r²SCAN, but in the hybrids only at saddles with a narrow gap. \"HSE06, relaxed\" is no single point, but has each structure converged again in HSE06. At each charge DFT relaxed starting structures about the site, and for a full shell that stayed there a learned potential proposed more. The lowest form at the site was taken, which needn't be the lowest in the cell. Where hops were searched, it then settled, step by step, into any lower minimum that it reaches with its electrons kept, either over less than 0.2 eV or, if that minimum is no hop away, by a way no higher than its lowest hop. Values are for the settled form unless they say otherwise. A vacancy lies at that O site of the perfect film which is left over when all O are matched to those by the least movement, so it can move while trapped electrons stay on some of the same metals. An ionised one often settles at another site, and its main level then includes that move. Annealing, which wasn't done, would let an ionised one find lower sites and the glass close up further about it, and so raise its levels. A formation energy has the Fermi level at the conduction edge, counts O from ½O₂ and H from ½H₂ at rest, and has Kumagai and Oba's correction for a charge's images. A level (q/q′) is the Fermi level at which those charges tie. Levels are counted from the same method's conduction edge in the perfect cell, with its atoms at rest, so a negative one is in the gap and a positive one in the band. That edge is at Γ, from a 2×2×2 mesh. Electrons that spread over more than a quarter of the atoms are the band's, and give no value. Atoms' shares and charges, lengths and harmonic wavenumbers are r²SCAN's. A free energy adds the ideal gas and three modes for each atom that comes or goes, and no other change in the film's vibrations or edges. To see whether the glass itself had relaxed, each full shell's form was undone, with any missing O put back in the best of up to 25 holes. A form one hop away wasn't, and may include such a gain. It's the end of one of the lowest few hops, and others may end lower. In, Ga and Zn count as bonded to O within 2.65, 2.35 and 2.5 Å, and to H within 2.45, 2.2 and 2.25. A bond to O is broken or made if it passes that by 0.15 Å on both sides. Coordinates are in Å from the O, the vacant site, the H or the middle of two H.", "film's_making": "The film is modelled by 6 cubic, periodic and stoichiometric cells of 168 atoms, with no surface and no hydrogen of their own. A learned potential cooled each from a melt, at 10 K/ps from 1,900 to 700 K, at no pressure. 2 more of this film's cells were dropped for beginning to crystallise. r²SCAN relaxed the cells to zero pressure, though a cube keeps a shear stress of about 1 GPa, and aged them: it put a vacancy (neutral, and +2) or a proton at each O, or a hydride beside each metal atom, relaxed, undid that and relaxed again, and kept any form that was over 0.04 eV lower with no O–O or metal–metal bond. A wider search can still find lower ones. A sputtered or ALD film isn't made so, and its structure may differ.", "known_errors": "At 34 sites r²SCAN's search was repeated with twice the effort and another seed. Of their 60 forms, 49 kept their energy within 0.05 eV. Seven came out lower, by up to 0.4 eV (about 30% of r²SCAN's gap), and four higher, by up to 0.75. Forms in five compositions were relaxed again in cells eight times as large, in r²SCAN at the lower cutoff and with no new search. Some bare vacancies then gave their electrons to the band, and fell by 0.4 to 1.5 eV (30% of r²SCAN's gap or more), so the small cell can hold forms that a film wouldn't. They were all three neutral ones whose filled level lay within 0.3 eV of the conduction edge, three of 13 from there to 0.7, and seven of nine at +1 within 0.6, but none of 13 deeper forms. With electrons kept at the defect, 39 levels moved by 0.05 eV (root mean square; 4% of that gap), and 81 formation energies by 0.06, but 20 others, in which more than five atoms move over 0.5 Å, by 0.18 (15%). At the same structures, 16 r²SCAN levels differed in VASP by 0.04 eV, and 40 formation energies by 0.07 (root mean squares; 3 and 5% of the gap). From each method's conduction edge, 29 levels lay on average 0.57 eV higher in r²SCAN than in the RPA with G₀W₀'s edge, and 0.40 higher in HSE06 (19 and 14% of G₀W₀'s gap). DD-PBE0's and HISS's differed from the RPA's by 2 and 5% of it (root mean squares), though their gaps are 17% wider. Where the ionised vacancy barely stays at its site, how far it settles depends on the search. ", "lab_check": "We found no measured thermodynamic level or formation energy of this defect in an amorphous film, so those and their trends with composition are unchecked. In crystalline ZnO, each method makes the vacancy deep, with no stable +1 charge, as is observed. Its filled level's depth there was 32% (1.0 eV) less than its absorption peak's energy in HSE06, which misses our bar of 0.8 eV, and 9 to 11% less in DD-PBE0 and HISS. With no bar set, 53 neutral vacancies' filled levels in amorphous InGaZnO₄ were compared with the mean optical depths of states in two sorts of transistor, which were put down to vacancies only by comparison with DFT. On average HSE06's were 17 and 31% too shallow, DD-PBE0's 36 and 13% too deep, and HISS's within 15%. HSE06's gap of amorphous InGaZnO₄ is 21% under measured ones, and DD-PBE0's and HISS's are 8 to 9% over.", "cell": {"atoms": "In40 Ga8 Zn24 O96", "side_Å": 13.02, "film's_density_g/cm³": 6.31}, "site": "cell 4, site 101 (In2GaZn), an O that was chosen at random, apart from its cell's others", "that_O_in_the_perfect_film": {"its_metals_(and_how_many_O_each_has)": "Ga at 1.89 Å (4 O), In at 2.09 Å (5 O), In at 2.19 Å (6 O), Zn at 2.42 Å (5 O)", "Bader_charge_e": -1.3, "electron's_potential_energy_over_the_mean_at_O_eV": -0.21, "atoms_within_3.5_Å_xyz": "O 0.00 0.00 0.00; Ga 0.75 0.24 -1.72; In 0.28 -1.91 0.80; In -1.94 0.95 -0.32; Zn 0.97 1.00 1.98; O -0.86 0.81 -2.36; O 1.04 2.43 0.73; O 1.30 -0.91 2.42; O 1.13 -1.50 -2.29; O 2.21 1.29 -1.95; O -1.35 -2.05 2.11; O -2.92 0.49 1.47; O -3.09 -0.60 -1.34; O -0.32 -3.40 -0.44; O 2.44 -2.42 0.30"}, "cell's_gap_eV": {"r²SCAN": 1.19, "HSE06": 2.26, "DD-PBE0": 3.0, "HISS": 3.17, "HSE06, relaxed": 2.32}, "calculated_static_permittivity_in_the_correction": 14.3, "charges": [{"charge": "+2", "starting_structures": "28, of which 3 went to another place or bonding", "has_settled_at_another_O_site": {"its_metals_(and_how_many_O_each_has)": "Zn at 1.90 Å (5 O), In at 2.02 Å (5 O), In at 2.14 Å (6 O)", "Bader_charge_e": -1.28, "electron's_potential_energy_over_the_mean_at_O_eV": 0.7}, "from_the_chosen_site_Å": 2.75, "film's_change": {"furthest_move": "O by 2.33 Å", "move_over_0.5_Å": "3 O, 1 Ga and 1 Zn", "bonds_broken": "5 In–O and 1 Zn–O", "bonds_made": "4 In–O, 1 Ga–O and 1 Zn–O"}, "atoms_within_3.5_Å_xyz": "Zn -0.21 -1.53 1.34; O 0.63 1.56 -1.56; O -0.98 -2.08 -0.39; In -1.23 1.91 -0.73; In 2.05 0.03 -1.38; O 0.95 -0.22 2.31; O -2.72 0.62 0.12; O 2.42 -1.51 0.02; O 2.92 1.34 0.03; O -1.59 -1.05 2.72; O 1.33 -1.13 -2.92; In -2.91 -1.49 -1.03; In -0.55 0.84 3.35", "formation_energy_eV": {"r²SCAN": 2.23, "HSE06": 2.38, "DD-PBE0": 3.05, "HISS": 3.38, "HSE06, relaxed": 2.43}, "of_which_the_images'_correction_in_r²SCAN_eV": 0.33, "formation_energy_at_the_chosen_site,_before_it_settles_eV": {"r²SCAN": 2.73, "HSE06": 2.96, "DD-PBE0": 3.63, "HISS": 4.08}}, {"charge": "+1", "starting_structures": "6, of which 6 gave electrons to the conduction band", "no_form": "r²SCAN found none here, and the hybrids weren't tried."}, {"charge": "0", "starting_structures": "35, of which 2 gave electrons to the conduction band", "trapped_electrons": {"of_the_highest_filled_level": "In with 3 O has 24% (and gains 0.69 e), In with 5 O has 13% (and gains 0.37 e)", "closest_of_those_metals": "In–In at 2.98 Å, against 3.79 in the perfect film"}, "film's_change": {"furthest_move": "Ga by 0.91 Å", "move_over_0.5_Å": "1 Ga, 1 In and 1 Zn", "bonds_broken": "1 In–O and 1 Zn–O", "bonds_made": "1 Ga–O and 1 Zn–O"}, "atoms_within_3.5_Å_xyz": "In -0.11 -1.51 0.56; In -1.80 0.80 -0.24; O 0.84 2.12 0.47; Zn 0.98 1.04 2.05; O -0.76 0.73 -2.28; O 1.23 -0.90 2.25; Ga 0.97 0.28 -2.60; O 1.18 -1.54 -2.35; O -1.44 -2.05 2.12; O -2.96 0.47 1.51; O -0.31 -3.34 -0.42; O -3.08 -0.66 -1.33; O 2.38 1.33 -2.15", "trapped_electrons'_Kohn–Sham_level_eV": {"r²SCAN": -0.35, "HSE06": -0.85, "DD-PBE0": -1.53, "HISS": -1.29, "HSE06, relaxed": -0.99}, "formation_energy_eV": {"r²SCAN": 3.21, "HSE06": 2.97, "DD-PBE0": 3.0, "HISS": 3.4, "HSE06, relaxed": 2.95}}], "level_(+2/0)_from_the_conduction_edge_eV": {"r²SCAN": 0.49, "HSE06": 0.3, "DD-PBE0": -0.02, "HISS": 0.01, "HSE06, relaxed": 0.26}, "stable_charge_at_the_conduction_edge,_before_any_hop": {"r²SCAN": "+2", "HSE06": "+2", "DD-PBE0": "0", "HISS": "+2", "HSE06, relaxed": "+2"}, "those_methods_agree_on_it": false, "levels_with_every_charge_at_the_chosen_site_eV": {"(+2/0)": {"r²SCAN": 0.24, "HSE06": 0.01, "DD-PBE0": -0.31, "HISS": -0.34}}, "repeats": [{"method": "Exact exchange with RPA correlation in our DFT code, on r²SCAN's orbitals, with a screening cutoff of 200 eV and at the same k-point and structures. The program warns of so coarse a mesh, but in one InGaZnO₄ cell a 2×2×2 one moved a level and two barriers by under 0.01 eV (about 1% of a barrier). The gap and the edge are G₀W₀'s, on r²SCAN, with a 2×2×2 mesh and a screening cutoff of 100 eV, and the images' correction is r²SCAN's.", "cell's_gap_eV": 2.55, "level_(+2/0)_from_the_conduction_edge_eV": -0.02}], "note_on_the_runs": "A run of rough relaxations has up to four, with the time of all and the steps of the longest.", "run_times": ["rough r²SCAN relaxations of a search, in our DFT code, 28 runs (167 to 168 atoms): 67 to 634 s each on 8 vCPUs (AMD EPYC, Intel Xeon).", "relaxations with a learned potential, and not DFT, 2 runs (167 atoms): 6 to 7 s each on one shared H100.", "r²SCAN relaxation and single point, in our DFT code, 4 runs (167 to 168 atoms): 166 to 184 s each on 8 vCPUs (AMD EPYC).", "single points in HSE06, DD-PBE0, HISS, with the search for lower states, in our DFT code, 4 runs (167 to 168 atoms): 36 to 44 s each on one H200.", "HSE06 relaxation and single point, in our DFT code, 4 runs (167 to 168 atoms): 22 to 30 s each on one H200.", "rough r²SCAN relaxations of a search, in our DFT code, 3 runs (167 atoms): 229 to 758 s each on 4 vCPUs (AMD EPYC, Intel Xeon).", "the molecule O₂ in each method, in our DFT code (2 atoms): 43 s on one H200.", "r²SCAN force constants by finite differences, in our DFT code (168 atoms): 186 s on 8 vCPUs (AMD EPYC).", "single point with r²SCAN, then GW, in our DFT code (168 atoms): 38 s on one H200.", "single point with r²SCAN, then the RPA, in our DFT code, 2 runs (167 atoms): 88 to 91 s each on one H200.", "rough r²SCAN relaxations of a search, in our DFT code (168 atoms): 12 s on one H200.", "r²SCAN relaxation and single point, in our DFT code (168 atoms): 15 s on one H200.", "single points in r²SCAN, HSE06, DD-PBE0, HISS, with the search for lower states, in our DFT code (168 atoms): 146 s on one H200.", "single points in HSE06, with the search for lower states, in our DFT code (168 atoms): 41 s on one H200."]}